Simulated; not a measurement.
{"formula": "NaYbP2S6", "space_group": "P-1", "property": "relaxed structure and ground state", "method": {"name": "PBEsol", "program": "VASP 6.6.1", "in_general": "The crystal is relaxed with density functional theory in VASP, a plane-wave PAW code, using PBEsol, a GGA functional, with spin. DFT starts from a learned potential's guess (PET-MAD or PET-OMat) where that lies near the starting structure, and from the starting structure too where the guess goes far. A few collinear magnetic orders are tried wherever a moment survives, and the relaxation keeps the starting symmetry unless such an order lowers it. All this is at 0 K, for perfectly ordered crystals, without zero-point energy, spin–orbit coupling, a Hubbard U or long-range dispersion forces. VASP gives the energies, forces and stresses, and our own optimiser moves the atoms and the cell, with the stress corrected for the finite cutoff.", "caveats": ["The ground state's runs didn't search the filling of the open d or f shell, so a state of lower energy, perhaps with a gap, may have been missed."]}, "notes": ["Yb's 4f electrons are in the valence. Functionals often place such levels poorly, and we haven't tested PBEsol on them."], "values": {"volume_Å3_per_atom": 21.82, "density_g_per_cm3": 3.43, "formation_energy_eV_per_atom": -0.829, "band_gap_eV": 0.0, "magnetic_order": "ferromagnetic", "net_spin_moment_μB_per_formula_unit": 0.94, "largest_atomic_spin_moment_μB": 0.54}, "structure": {"cell": {"a": 6.869, "b": 7.092, "c": 8.974, "alpha": 87.46, "beta": 87.82, "gamma": 89.27}, "sites": [["Na", "2i", 0.0345, 0.101, 0.2238], ["Yb", "2i", 0.4844, 0.6173, 0.2467], ["P", "2i", 0.1519, 0.5363, 0.532], ["P", "2i", 0.4345, 0.8884, 0.9342], ["S", "2i", 0.144, 0.5332, 0.7575], ["S", "2i", 0.2041, 0.7905, 0.0626], ["S", "2i", 0.208, 0.7896, 0.43], ["S", "2i", 0.3327, 0.3324, 0.4518], ["S", "2i", 0.3543, 0.3168, 0.0634], ["S", "2i", 0.3729, 0.0156, 0.7358]], "relaxed_in": "PBEsol", "starting_structure": "a measured one from the Crystallography Open Database", "before_relaxation": {"space_group": "P-1", "cell": {"a": 6.824, "b": 7.037, "c": 9.107, "alpha": 87.17, "beta": 87.62, "gamma": 88.3}, "sites": [["Na", "2i", 0.0317, 0.1023, 0.2323], ["Yb", "2i", 0.4727, 0.6186, 0.2441], ["P", "2i", 0.15, 0.536, 0.5269], ["P", "2i", 0.4341, 0.8913, 0.9355], ["S", "2i", 0.153, 0.5268, 0.7489], ["S", "2i", 0.2023, 0.7959, 0.059], ["S", "2i", 0.2029, 0.7916, 0.4293], ["S", "2i", 0.3329, 0.3335, 0.4425], ["S", "2i", 0.3536, 0.3193, 0.0595], ["S", "2i", 0.3762, 0.0191, 0.7402]]}}, "measured": ["Measured at an unlisted temperature: a = 6.824 Å, b = 7.037 Å, c = 9.107 Å, α = 87.17°, β = 87.62° and γ = 88.30° (Goh et al., Journal of Solid State Chemistry 160, 195, 2001; COD 1526108). The relaxed volume is the same. In the measured cell, the relaxed fractional coordinates put every atom within 0.11 Å of its measured place."], "notes_on_the_results": {"notes": ["Relaxed NaYbP₂S₆: space group P-1, 20 atoms in the primitive cell, 21.82 Å³ per atom, 3.43 g/cm³", "Neighbours: Na has 8 S at 2.86 to 3.58 Å [1 more S at 4.17 Å]. Yb has 8 S at 2.75 to 3.06 Å. P1 and P2 have 3 S at 2.01 to 2.04 Å and 1 P at 2.23 to 2.26 Å. S1 and S6 have 1 P at 2.02 Å, 1 Yb at 2.75 to 2.81 Å and 1 Na at 2.86 to 2.93 Å. S2 has 1 P at 2.03 Å, 1 Yb at 2.82 Å and 2 Na at 2.90 and 3.16 Å. S3 has 1 P at 2.01 Å, 1 Yb at 2.77 Å and 2 Na at 3.08 and 3.58 Å. S4 has 1 P at 2.03 Å, 2 Yb at 2.85 and 3.06 Å and 1 Na at 3.43 Å. S5 has 1 P at 2.04 Å, 2 Yb at 2.92 and 2.98 Å and 1 Na at 2.98 Å. The shortest Yb–P distance is 3.36 Å and Na–P 3.57 Å.", "DFT ends in this structure both from the starting structure and from a learned potential's guess.", "Formation energy: −0.829 eV per atom, from bcc Na (space group Im-3m), fcc Yb (space group Fm-3m), black P (space group Cmce; measured enthalpies usually start from red P or else from white P, which lies higher) and orthorhombic S₈ (space group Fddd).", "Magnetism: undecided, since the lowest states are too close to rank with confidence. One has opposed spins and no net moment, and the results here are for another, which is ferromagnetic, with a net moment of 0.94 μB per formula unit (μ₀M = 0.050 T). The moments within atomic spheres, whose radii are about 0.4 of each atom's shortest bond and so grow with it, are Yb 0.54, S2 0.03, S3 0.06 μB.", "This is the lowest state found from 17 collinear starts (one more did not converge). On the structure relaxed from parallel spins, rougher runs with fewer k-points give the states these energies in meV per Yb, by the share of Yb–Yb pairs that are opposed: parallel, 0; none at 4.78 Å, 2/3 at 6.84 Å and none at 7.06 Å, +2.9; none at 4.78 Å, 1/3 at 6.84 Å and all at 7.06 Å, +3.5; none at 4.78 Å, all at 6.84 Å and all at 7.06 Å, +6.9; all at 4.78 Å, none at 6.84 Å and all at 7.06 Å, +10.4. With each relaxed and with the full k-points, the best other state lies 3.2 meV per Yb higher. The list leaves out further states, from +6.9 up.", "Band gap (PBEsol): none, so it is a metal. The density of states at the Fermi level, averaged over about 0.1 eV, is 1.10 per eV per atom. Its spin polarisation is 82%, in favour of the minority spin. It is on the verge of being a half-metal, and isn't counted as one: the majority spin has a gap of 2.61 eV, with the Fermi level within 0.05 eV of its lower edge."]}, "run_times": {"this_calculation": ["VASP, PBEsol single point, 25 runs: from 1.9 min (20 atoms, 12 k-points, spin-polarised, light settings) to 1.9 h (40 atoms, 64 k-points, spin-polarised) on 32 vCPUs, summing to 9.9 h.", "The learned potential PET-OMat, finite-difference Hessian to precondition DFT's relaxation, 6 runs: from 11 s (20 atoms) to 19 s (40 atoms) on 4 vCPUs, summing to 87 s.", "VASP, PBEsol relaxation, 6 runs (spin-polarised): from 28 min (20 atoms, 24 k-points, 6 steps) to 7.8 h (40 atoms, 64 k-points, 7 steps) on 32 vCPUs, summing to 24 h.", "VASP, PBEsol single point, unfinished (80 atoms, 18 k-points, spin-polarised, light settings): 10 h on 32 vCPUs (AMD EPYC).", "VASP, PBEsol single point with band energies (20 atoms, 128 k-points, bands at 153 k-points, spin-polarised): 33 min on 32 vCPUs (AMD EPYC).", "Together these used 1412 vCPU-hours."]}}